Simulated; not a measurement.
{"formula": "Ca5Pd2Au", "space_group": "I4/mcm", "property": "electric field gradients and quadrupole couplings", "method": {"name": "r²SCAN", "program": "our DFT code", "known_error": "These runs use's own PAW data, which differ from the ground state's."}, "notes": ["The gradients are for atoms at rest. Vzz is the tensor's principal value of largest size. A coupling is the size of eQVzz/h, for the isotope's tabulated quadrupole moment Q (Stone, IAEA, INDC(NDS)-0833, 2021). A site's number counts its element's sites in the structure's order.", "Spin–orbit coupling is left out, which can move the gradients at and beside Au. In our tests it moved some heavy elements' by next to nothing, and Bi's in Bi₂Se₃ by over half."], "caution": "Some of these results are doubtful; see the notes after them.", "structure": {"cell": {"a": 7.674, "c": 14.467}, "sites": [["Ca", "4c", 0, 0, 0], ["Ca", "16l", 0.1705, 0.6705, 0.1404], ["Pd", "8h", 0.3742, 0.8742, 0], ["Au", "4a", 0, 0, 0.25]], "relaxed_in": "r²SCAN", "starting_structure": "a calculated one from the Alexandria database"}, "values": {"sites": {"Ca1": {"Vzz_1e21_V_per_m2": 2.16, "asymmetry": 0.0, "isotope": "43Ca", "quadrupole_coupling_size_MHz": 2.14, "highest_NQR_line_MHz": 0.458}, "Ca2": {"Vzz_1e21_V_per_m2": -0.44, "asymmetry": 0.52, "isotope": "43Ca", "quadrupole_coupling_size_MHz": 0.436, "highest_NQR_line_MHz": 0.091}, "Pd": {"Vzz_1e21_V_per_m2": -7.21, "asymmetry": 0.2, "isotope": "105Pd", "quadrupole_coupling_size_MHz": 115, "highest_NQR_line_MHz": 34.3}, "Au": {"Vzz_1e21_V_per_m2": -13.7, "asymmetry": 0.0, "Vzz_axis": "along c (towards a neighbouring Ca)", "isotope": "197Au", "quadrupole_coupling_size_MHz": 181, "highest_NQR_line_MHz": 90.5}}}, "ground_state": {"method": "r²SCAN", "program": "our DFT code", "energy_above_hull_meV_per_atom": 0, "magnetic_order": "none"}, "notes_on_the_results": {"notes": ["By Löwdin's projections in our DFT code, Au's d orbitals hold 9.71 electrons, and dxy + dx²−y² − (dxz + dyz)/2 − dz² is 0.00, with z along the axis of Vzz. These counts move charge from anions to cations, so they compare only between sites with like neighbours, and to about 0.03 electron. A positive imbalance makes Vzz more positive, but uneven p orbitals, which aren't counted, often outweigh it.", "The gradient at Pd is what is left of large parts that cancel. In our repeats of gradients over 0.3 × 10²¹ V/m² that passed our other checks, our DFT code's and VASP's sizes differed by over a quarter at 3 of 36 sites of Pd.", "The gradient at Au is less sure than the known error says. Those of linear gold(I) were 11 to 38% too small, and those of square-planar gold(III) up to 1.9 mm/s off, most of all where the measured one is near zero.", "At Ca1, Ca2 and Pd, a coarser mesh of k-points may change the gradient by up to a quarter, or by 0.04 × 10²¹ V/m² where it is small."]}, "run_times": {"this_property": ["Our DFT code, r²SCAN single point with electric field gradients (16 atoms, 432 k-points): 65 s on 4 vCPUs (Intel Xeon).", "Our DFT code, r²SCAN single point with electric field gradients on a coarser k-mesh as a check (16 atoms, 200 k-points): 39 s on 4 vCPUs (Intel Xeon).", "Our DFT code, r²SCAN single point (16 atoms, 200 k-points): 47 s on 4 vCPUs (Intel Xeon).", "Together these used 10 vCPU-minutes."]}}